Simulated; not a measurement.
{"formula": "Na3LiPt2O6", "space_group": "C2/m", "property": "spin–orbit splittings at the band edges", "method": {"name": "r²SCAN with spin–orbit coupling", "program": "dft", "known_error": "In our tests on 11 semiconductors with no atom heavier than tellurium, r²SCAN's split-off energies were typically 5% under the measured ones (in Carrier and Wei, arXiv:cond-mat/0403409), while its gaps are usually too narrow, and its spin splittings have had only one test against measurement (Sakano et al., arXiv:1205.3005)."}, "notes": ["The bands, and so the gap, were made self-consistent with spin–orbit coupling, with no atom moved.", "The crystal has an inversion, which with time reversal keeps every level twofold, so no band's spins are split.", "Coordinates of k are in the reciprocal axes of the conventional cell.", "The remaining notes are on the crystal's structure and ground state.", "In our tests on compounds of Rh, Ir, Pd, Pt or Au with oxygen or a halogen, the gap in r²SCAN was typically 30 to 50% narrower than HSE06's, which may itself be too wide."], "values": {"r²SCAN_gap_without_the_coupling_eV": 2.24, "r²SCAN_gap_with_the_coupling_eV": 2.18, "valence_top_at": "zone-boundary point k = (0, 1, 0)", "conduction_bottom_at": "near k = (0.23, 1, 0.32)", "valence_spin_splitting_meV": 0, "valence_spin_splitting_coefficient_α_eV_Å": 0, "conduction_spin_splitting_meV": 0, "conduction_spin_splitting_coefficient_α_eV_Å": 0}, "structure": {"cell": {"a": 5.346, "b": 9.259, "c": 5.479, "beta": 109}, "sites": [["Na", "2a", 0, 0, 0], ["Na", "4g", 0, 0.3397, 0], ["Li", "2d", 0, 0.5, 0.5], ["Pt", "4h", 0, 0.1668, 0.5], ["O", "4i", 0.2225, 0, 0.7034], ["O", "8j", 0.2413, 0.3267, 0.7042]], "relaxed_in": "r²SCAN", "starting_structure": "a calculated one from the Alexandria database"}, "ground_state": {"method": "r²SCAN", "program": "dft", "energy_above_hull_meV_per_atom": 0, "magnetic_order": "none"}, "notes_on_the_results": {"notes": ["Without the coupling, neither edge is a threefold level that lies clear of the other bands, so no split-off energy is given."]}, "run_times": {"this_property": ["r²SCAN+SOC single point with band energies (12 atoms, 84 k-points, with a search for the band edges over many further k-points): 7 s on 16 vCPUs (AMD EPYC)."]}}